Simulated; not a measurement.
{"formula": "Ba2TaO3N", "space_group": "Immm", "property": "Bader charges", "method": {"name": "r²SCAN, with Bader's analysis of the density", "program": "our DFT code", "known_error": "In our tests on over 100 crystals, our DFT code's and VASP's mean charges of an element differed by 0.01 e in the median, and by about 0.3 e at most, in perchlorates, where our DFT code's match a calculation with all the electrons."}, "notes": ["A Bader charge is not an oxidation state: in a salt it's usually smaller, and in an alloy it also counts how the atoms share the space.", "Our own script averages the atoms' charges, and gives any maximum of the density on a bond between two like atoms of a non-metal or metalloid to those atoms.", "The values leave out spin–orbit coupling.", "The remaining notes are on the crystal's structure and ground state.", "The gap in r²SCAN is typically 20 to 30% too narrow, by our tests."], "caution": "The crystal's structure or ground state is in some doubt; see the notes after the results.", "structure": {"cell": {"a": 4.08, "b": 4.122, "c": 13.5}, "sites": [["Ba", "4i", 0, 0, 0.3541], ["Ta", "2a", 0, 0, 0], ["O", "2b", 0, 0.5, 0.5], ["O", "4i", 0, 0, 0.1504], ["N", "2d", 0.5, 0, 0.5]], "relaxed_in": "r²SCAN", "starting_structure": "a calculated one, made by putting other elements into a structure from the Materials Project or the Crystallography Open Database and relaxing it with the learned potential PET-OMat"}, "values": {"mean_charges_e": {"Ba": 1.51, "Ta": 2.82, "O": -1.39, "N": -1.69}, "mean_basin_volumes_Å3": {"Ba": 23.7, "Ta": 9.3, "O": 14.4, "N": 13.6}}, "ground_state": {"method": "r²SCAN", "program": "our DFT code", "energy_above_hull_meV_per_atom": 42, "magnetic_order": "none"}, "notes_on_the_results": {"notes": ["The remaining notes are on the crystal's structure and ground state.", "The crystal lies 42 meV per atom above another structure of this formula, one from OQMD in space group Cmcm."]}, "run_times": {"this_property": ["Our DFT code, r²SCAN single point with Bader charges (7 atoms, 336 k-points): 10 s on 4 vCPUs (AMD EPYC)."]}}